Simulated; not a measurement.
{"formula": "AmP2O7", "space_group": "Pca2_1", "property": "Bader charges", "method": {"name": "r²SCAN, with Bader's analysis of the density", "program": "our DFT code", "known_error": "In our tests on over 100 crystals, our DFT code's and VASP's mean charges of an element differed by 0.01 e in the median, and by about 0.3 e at most, in perchlorates, where our DFT code's match a calculation with all the electrons."}, "notes": ["Sites are numbered by element in the order of the structure's list, and are given only where an element's atoms differ by 0.05 e or more.", "A Bader charge is not an oxidation state: in a salt it's usually smaller, and in an alloy it also counts how the atoms share the space.", "Our own script averages the atoms' charges, and gives any maximum of the density on a bond between two like atoms of a non-metal or metalloid to those atoms.", "The values leave out spin–orbit coupling.", "The remaining notes are on the crystal's structure and ground state.", "Nearly all the compounds of Am from which the hull is built are copies of like elements' compounds, so a missing competing phase is likelier than usual.", "A partly filled 5f shell has several states in r²SCAN, and a calculation can end in one that is up to 0.1 eV per atom above the lowest, with another gap and another ranking of the magnetic orders. An order of the 5f electrons can distort a crystal far more here than it really does: in our tests it strained a cubic one by 3.5%. In our tests against measurement, r²SCAN bound trivalent americium too weakly, by about 0.8 eV for each Am atom, and tetravalent by 0.4. So it can make americium divalent where it really isn't.", "r²SCAN puts the filled 5f levels of americium too high and the empty ones too low, so the real gap may be much wider than r²SCAN's, as it was by 1.5 to 2 eV in our tests of three dioxides.", "r²SCAN can choose the wrong magnetic order, or give one to a crystal that really has none."], "caution": "The crystal's structure or ground state is in some doubt; see the notes after the results.", "structure": {"cell": {"a": 8.644, "b": 16.808, "c": 8.633}, "sites": [["Am", "4a", 0.0002, 0.1339, 0], ["Am", "4a", 0.0131, 0.6201, 0.0569], ["P", "4a", 0.0922, 0.1801, 0.4112], ["P", "4a", 0.1002, 0.6693, 0.4408], ["P", "4a", 0.1033, 0.9329, 0.102], ["P", "4a", 0.1101, 0.4122, 0.1524], ["O", "4a", 0.0226, 0.0999, 0.4831], ["O", "4a", 0.0301, 0.2503, 0.503], ["O", "4a", 0.0389, 0.4035, 0.3122], ["O", "4a", 0.0424, 0.1807, 0.2426], ["O", "4a", 0.0463, 0.9153, 0.2641], ["O", "4a", 0.0481, 0.3397, 0.0494], ["O", "4a", 0.0633, 0.4885, 0.0734], ["O", "4a", 0.0808, 0.615, 0.3028], ["O", "4a", 0.099, 0.7566, 0.3965], ["O", "4a", 0.1082, 0.022, 0.0704], ["O", "4a", 0.2165, 0.3985, 0.6574], ["O", "4a", 0.2331, 0.1725, 0.9259], ["O", "4a", 0.2392, 0.6452, 0.5368], ["O", "4a", 0.2416, 0.8945, 0.5687]], "relaxed_in": "r²SCAN", "starting_structure": "a guess, made by putting other elements into another crystal's structure, with its cell estimated from like compounds, by learned potentials and a fit to DFT's volumes"}, "values": {"mean_charges_e": {"Am": 2.62, "P": 3.9, "O": -1.49}, "charges_of_unlike_sites_e": {"O1": -1.61, "O2": -1.48, "O3": -1.47, "O4": -1.48, "O5": -1.48, "O6": -1.6, "O7": -1.48, "O8": -1.45, "O9": -1.46, "O10": -1.46, "O11": -1.46, "O12": -1.47, "O13": -1.46, "O14": -1.48}, "mean_basin_volumes_Å3": {"Am": 16.4, "P": 2.8, "O": 18.0}}, "ground_state": {"method": "r²SCAN", "program": "our DFT code", "energy_above_hull_meV_per_atom": 4, "magnetic_order": "ferromagnetic", "kind_of_order_is_decided_in_this_method": false}, "notes_on_the_results": {"notes": ["The basins leave out 6% of the cell, where the density is under 0.001 electrons per bohr³.", "The remaining notes are on the crystal's structure and ground state.", "The crystal's relaxation began in space group Pa-3 with 40 atoms in the primitive cell, and didn't keep that symmetry.", "The ground state's moments on americium are the spins alone, without the orbital moments that spin–orbit coupling brings. The real moments on americium, and their order, may be quite different, or they may vanish."]}, "run_times": {"this_property": ["Our DFT code, r²SCAN single point with Bader charges (80 atoms, 36 k-points, spin-polarised): 21 min on 16 vCPUs (Intel Xeon)."]}}